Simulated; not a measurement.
{"formula": "Ba3InS4Cl", "space_group": "I4/mcm", "property": "relaxed structure and ground state", "method": {"name": "r²SCAN", "program": "dft", "in_general": "The crystal is relaxed with density functional theory in a plane-wave PAW code, using r²SCAN, a meta-GGA functional, with spin. DFT starts from a learned potential's guess (PET-MAD or PET-OMat) where that lies near the starting structure, and from the starting structure too where the guess goes far. A few collinear magnetic orders are tried wherever a moment survives, and the relaxation keeps the starting symmetry unless such an order lowers it. All this is at 0 K, for perfectly ordered crystals, without zero-point energy, spin–orbit coupling, a Hubbard U or long-range dispersion forces."}, "values": {"volume_Å3_per_atom": 28.46, "density_g_per_cm3": 4.48, "formation_energy_eV_per_atom": -2.107, "cohesive_energy_eV_per_atom": 4.51, "band_gap_eV": 3.31, "least_direct_gap_eV": 3.38, "magnetic_order": "none"}, "structure": {"cell": {"a": 8.407, "c": 14.494}, "sites": [["Ba", "4a", 0, 0, 0.25], ["Ba", "8h", 0.1543, 0.6543, 0], ["In", "4b", 0, 0.5, 0.25], ["S", "16l", 0.1583, 0.6583, 0.3576], ["Cl", "4c", 0, 0, 0]], "relaxed_in": "r²SCAN", "starting_structure": "a measured one from the Crystallography Open Database", "before_relaxation": {"space_group": "I4/mcm", "cell": {"a": 8.361, "c": 14.381}, "sites": [["Ba", "4a", 0, 0, 0.25], ["Ba", "8h", 0.1543, 0.6543, 0], ["In", "4b", 0, 0.5, 0.25], ["S", "16l", 0.1579, 0.6579, 0.3578], ["Cl", "4c", 0, 0, 0]]}}, "measured": ["Measured at an unlisted temperature: a = 8.361 Å and c = 14.381 Å (Pan et al., Journal of Solid State Chemistry, 2014; COD 1562238). The relaxed volume is 1.9% larger. In the measured cell, the relaxed fractional coordinates put every atom within 0.01 Å of its measured place."], "notes_on_the_results": {"notes": ["Relaxed Ba₃InS₄Cl: space group I4/mcm, 18 atoms in the primitive cell, 28.46 Å³ per atom, 4.48 g/cm³", "Neighbours: Ba1 has 8 S at 3.53 Å and 2 Cl at 3.62 Å. Ba2 has 6 S (2 at 3.04 and 4 at 3.34 Å) and 2 Cl at 3.18 Å. In has 4 S at 2.44 Å [InS₄ tetrahedron, angles 101 to 114°]. S has 1 In at 2.44 Å and 5 Ba (1 at 3.04, 2 at 3.34 and 2 at 3.53 Å). Cl has 6 Ba (4 at 3.18 and 2 at 3.62 Å). The shortest Ba–Ba distance is 3.67 Å.", "Formation energy: −2.107 eV per atom, from bcc Ba (space group Im-3m), tetragonal In (space group I4/mmm), orthorhombic S₈ (space group Fddd) and Cl₂ molecules.", "Magnetism: no moments survive from a start with parallel spins.", "Band gap (r²SCAN): 3.31 eV, indirect, from Γ to the zone-boundary point k = (0, 0, 1). The least direct gap is 3.38 eV, at the zone-boundary point k = (0, 0, 1). Here k is in the reciprocal axes of the conventional cell."]}, "run_times": {"this_calculation": ["r²SCAN single point, 2 runs (18 atoms): 9 s (75 k-points) and 11 s (16 k-points, spin-polarised) on 4 vCPUs (AMD EPYC).", "r²SCAN relaxation (18 atoms, 16 k-points, 4 steps): 9 s on 4 vCPUs (AMD EPYC).", "r²SCAN single point with band energies, 2 runs (18 atoms, 16 k-points): 6 s (bands at 26 k-points) and 7 s (bands at 38 k-points) on 16 vCPUs (AMD EPYC).", "r²SCAN single point with band energies (18 atoms, 16 k-points, bands at 6 k-points): 6 s on 4 vCPUs (AMD EPYC).", "Together these used 5.8 vCPU-minutes."]}}